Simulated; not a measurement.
{"formula": "Cs2Pd2Tl", "space_group": "R-3m", "property": "orbital make-up of the electronic states", "method": {"name": "r²SCAN+rVV10, with Löwdin's projections of the states", "program": "our DFT code", "known_error": "In our tests on 61 crystals, our DFT code and VASP agreed within 0.05 eV on a centre and 1 point on a share nine times in ten, but another choice of orbitals often changes a share by 10 to 60% of itself, and typically moves a centre by 0.1 eV, or by 0.3 for an early metal's d and 0.7 for a metal's p."}, "notes": ["Our DFT code projects the states on free atoms' orbitals, made orthogonal by Löwdin's method, and our own script averages over energy, so counts and shares are approximate.", "The values leave out spin–orbit coupling."], "caution": "Some of these results are doubtful; see the notes after them.", "values": {"filled_shells": null, "shares_at_the_fermi_level_percent": null}, "structure": {"cell": {"a": 4.736, "c": 32.94}, "sites": [["Cs", "6c", 0, 0, 0.4226], ["Pd", "6c", 0, 0, 0.3234], ["Tl", "3a", 0, 0, 0]], "relaxed_in": "r²SCAN+rVV10", "starting_structure": "a calculated one from the Alexandria database"}, "ground_state": {"method": "r²SCAN+rVV10", "program": "our DFT code", "energy_above_hull_meV_per_atom": 0, "magnetic_order": "ferromagnetic", "kind_of_order_is_decided_in_this_method": false}, "notes_on_the_results": {"notes": ["A run for this analysis departs from the ground state's: a moment differs by 0.19 μB. So one of the two isn't converged, or they are in different states. For that reason its figures, which follow, don't count as the crystal's values. Filled states per atom, of the shells that this analysis covers, with their centre, and in brackets their mean energies around the 10% and the 90% mark: Cs 5p, 5.9 electrons at −10.57 eV (−10.78 to −10.44); Pd 4d, 9.4 electrons at −2.62 eV (−3.84 to −1.57); Tl 6s, 1.5 electrons at −7.11 eV (−7.94 to −2.65); Tl 6p, 2.1 electrons at −2.42 eV (−5.28 to −0.38). Energies are from the Fermi level, and states are counted down to −12 eV, or −17 for Cs 5p, Tl 6s and Tl 6p. A shell may have gaps between its marks, and a little weight in a distant band can pull either one far out.", "A run for this analysis departs from the ground state's: a moment differs by 0.19 μB. So one of the two isn't converged, or they are in different states. For that reason its figures, which follow, don't count as the crystal's values. States at the Fermi level, per eV and per atom of each element: Pd 4d 0.170, Tl 6s 0.091 and Tl 6p 0.696. So the states there are 15% Pd 4d, 4% Tl 6s, 31% Tl 6p and 49% in other orbitals. All the states, of both spins, per eV and atom: 0.444 at the Fermi level. Below it they average 0.347 over 0.3 eV and 0.419 over 1.5 eV, and above it 0.529 and 0.703. Within 1.5 eV of the Fermi level, and averaged over about 0.1 eV, that density is highest (0.98) at +0.80 eV. It is lowest (0.33) at −0.85 eV. The empty d shell of Cs isn't projected on, though those of Ca, Sr and Ba are. So the other atoms' figures take in part of that weight, and can read up to about a fifth higher than they would beside one of those three.", "The remaining notes are on the crystal's structure and ground state.", "The magnetic order is undecided, since a rougher run with opposed spins, which are slight within the atomic spheres, ended near or below parallel spins and wasn't followed up. DFT often gives a metal weak moments that the real one lacks, so this one's may not be real."]}, "run_times": {"this_property": ["Our DFT code, r²SCAN+rVV10 single point with density of states, 2 runs (5 atoms, 16×16×16 k-mesh for the density of states, spin-polarised): 73 s (13×13×13 k-mesh) and 1.9 min (9×9×9 k-mesh) on 16 vCPUs."]}}